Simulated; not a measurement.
{"formula": "LaNi2Ga", "space_group": "Pmma", "property": "orbital make-up of the electronic states", "method": {"name": "r²SCAN, with Löwdin's projections of the states", "program": "our DFT code", "known_error": "In our tests on 61 crystals, our DFT code and VASP agreed within 0.05 eV on a centre and 1 point on a share nine times in ten, but another choice of orbitals often changes a share by 10 to 60% of itself, and typically moves a centre by 0.1 eV, or by 0.3 for an early metal's d and 0.7 for a metal's p."}, "notes": ["Our DFT code projects the states on free atoms' orbitals, made orthogonal by Löwdin's method, and our own script averages over energy, so counts and shares are approximate.", "A shell's centre is the mean energy of the middle 80% of its filled states, over all its element's atoms, and its marks are the means around their 10% and 90% points. Its count includes its share of the bonds, so a formally empty shell has one too.", "Energies are from the Fermi level, and states are counted down to −12 eV, or −17 for La 5d, Ga 4s and Ga 4p. A shell may have gaps between its marks, so its centre is a mean and needn't be a level. Weight in a distant band can pull a mark far out, and the centre too.", "Densities of states are of both spins, and are converged to about 5%, except beside narrow peaks and in dips. Those at the Fermi level are averaged over about 0.1 eV, so beside a steep edge they take in its tail.", "The rest of the states lies in shells that aren't named, such as most elements' outer s, or in no orbital, as between the atoms. Most metals' empty p shells aren't projected on, so their neighbours' counts and shares take in part of that weight.", "The d shell of La is wide enough to take in part of the neighbours' states, so its weight in the filled states and at the Fermi level can be too high.", "The f shell of La is empty in the free atom, so its count is mixed in from other states, and its weight in the filled states and at the Fermi level depends much on the projection."], "caution": "The crystal's structure or ground state is in some doubt; see the notes after the results.", "structure": {"cell": {"a": 5.175, "b": 4.022, "c": 6.8}, "sites": [["La", "2e", 0.25, 0, 0.2998], ["Ni", "2b", 0, 0.5, 0], ["Ni", "2e", 0.25, 0, 0.8854], ["Ga", "2f", 0.25, 0.5, 0.69]], "relaxed_in": "r²SCAN", "starting_structure": "a calculated one from the Alexandria database"}, "values": {"filled_shells": {"La 5d": {"electrons_per_atom": 2.3, "centre_eV": -2.57, "lower_mark_eV": -5.9, "upper_mark_eV": -0.5}, "La 4f": {"electrons_per_atom": 0.2, "centre_eV": -1.7, "lower_mark_eV": -3.7, "upper_mark_eV": -0.3}, "Ni 3d": {"electrons_per_atom": 8.8, "centre_eV": -1.94, "lower_mark_eV": -3.2, "upper_mark_eV": -0.8}, "Ga 4s": {"electrons_per_atom": 1.2, "centre_eV": -6.68, "lower_mark_eV": -7.9, "upper_mark_eV": -3.0}, "Ga 4p": {"electrons_per_atom": 2.2, "centre_eV": -2.49, "lower_mark_eV": -5.2, "upper_mark_eV": -0.5}}, "states_at_the_fermi_level_per_eV_per_atom": 0.5, "mean_states_per_eV_per_atom_in_ranges_from_the_fermi_level": {"−1.5 to 0 eV": 1.36, "−0.3 to 0 eV": 0.57, "0 to 0.3 eV": 0.57, "0 to 1.5 eV": 0.66}, "shares_at_the_fermi_level_percent": {"Ni 3d": 39, "La 5d": 28, "Ga 4p": 16, "La 4f": 3, "Ga 4s": 1, "the rest": 13}, "states_at_the_fermi_level_per_eV_per_atom_of_its_element": {"La 5d": 0.55, "La 4f": 0.066, "Ni 3d": 0.38, "Ga 4s": 0.029, "Ga 4p": 0.32}}, "ground_state": {"method": "r²SCAN", "program": "our DFT code", "energy_above_hull_meV_per_atom": 5, "magnetic_order": "none"}, "notes_on_the_results": {"notes": ["Within 1.5 eV of the Fermi level the density of states, per eV and atom and averaged over about 0.1 eV, is highest (2.70) at −1.20 eV. It stays above half of that from −1.53 to −0.88 eV, which reaches beyond those 1.5 eV. Within 1.5 eV of the Fermi level it is lowest (0.48) at the upper end of that range.", "The remaining notes are on the crystal's structure and ground state.", "Learned potentials relaxed some other structures of this formula and put them higher, and DFT didn't calculate them, so one may still be lower."]}, "run_times": {"this_property": ["Our DFT code, r²SCAN single point with density of states (8 atoms, 315 k-points, 2,080-point k-mesh for the density of states): 58 s on 16 vCPUs (Intel Xeon)."]}}